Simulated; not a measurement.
{"material": "Au(111) on W-ended W₂B(001) (CuAl₂ structure)", "family": "metal films on borides", "design": {"metal": "Au(111)", "substrate": "W2B(001):W"}, "interface": "Au(111) on W-ended W₂B(001) (CuAl₂ structure)", "metal_structure": "fcc", "model": "A clean film on a clean face, at 0 K. It is strained to a common cell with at least six of its atoms to a layer, and never to a smaller one or a multiple of that, even where the two lattices match, so it usually meets the face at many different sites. The work of adhesion is the work to part them, or twice the metal's surface energy if that is less. The contact angle follows from it by the Young–Dupré equation.", "method": "r²SCAN+rVV10 with PAW at 450 eV, in the DFT code. The learned potential PET-MAD searched for the face's reconstruction and the film's placing, and DFT relaxed the lowest that it found, with the ceramic's lower half held and the film's outer layers rigid. There is no dipole correction. Each material's crystal and surface energy, and an insulator's band edges, were calculated once beforehand, and aren't among this design's timed runs.", "check_against_measurements": {"summary": "The work of adhesion was compared with published wetting, mostly read at second hand (Samsonov 1973, Passerone 2006 and 2007, and others). Nearly all is of liquid drops, whose works were divided by 0.78, the median ratio of the liquids' measured tensions to the calculated surface energies. On 18 pairs, changes were 1.21 J/m² off, against 1.36 for predicting none. All 18 were calculated to wet fully, though 13 were measured at over 90°, perhaps on oxidised faces. Each value is then twice the metal's surface energy, whatever the substrate. With one disputed pair, Cu on TiB₂, the method is no better than predicting no change. The height is unchecked. Those pairs are all on TiB₂, ZrB₂ and HfB₂, so the other borides are unchecked, as are films of Sb, Bi and compounds.", "properties": {"work of adhesion": {"bar": "missed, with an error in a change of 1.21 J/m² where at most 0.45 was allowed, and 55% of signs right where 80% were needed", "least_change_taken_as_resolved": "1.3 J/m²"}}}, "warnings": ["This face's ending names its highest atoms, or an ionic crystal's highest cation, which needn't make up its whole outer plane."], "work_of_adhesion_J_per_m2": 2.45, "work_to_part_J_per_m2": 3.86, "work_to_part_before_sides_relax_J_per_m2": 4.04, "work_to_part_by_PET_MAD_J_per_m2": 3.19, "given_back_as_sides_relax_J_per_m2": {"film": 0.07, "ceramic": 0.1}, "contact_angle_degrees": 0, "metal_surface_energy_J_per_m2": 1.22, "ceramic_surface_energy_mean_of_both_faces_J_per_m2": 3.58, "first_layer_above_highest_ceramic_atom_angstrom": 2.27, "first_layer_to_nearest_ceramic_atom": {"Au–W": {"least_angstrom": 2.69, "mean_angstrom": 2.75, "film_atoms": 13, "film_atoms_near_the_least": 13, "near_means_within_angstrom": 0.35}, "Au–B": {"least_angstrom": 3.33, "mean_angstrom": 3.76, "film_atoms": 13, "film_atoms_near_the_least": 3, "near_means_within_angstrom": 0.35}}, "in_the_top_angstrom_of_a_cell_of_the_bare_face": "4 W and 1 B", "area_angstrom2": 92.4, "film_principal_strains": [0.047, -0.0671], "angle_as_laid_between_film_shortest_in_plane_bond_and_face_shortest_repeat_degrees": 8.1, "k_mesh": [4, 2, 1], "crystals": ["W₂B is indexed in I4/mcm, with a = 5.551 Å, c = 4.748 Å, as DFT relaxed it. It started from the Crystallography Open Database's entry 1511333, which PET-MAD relaxed first."], "structure_relaxed_by_PET_MAD": {"cell_angstrom": [[5.551, 5.551, 0.0], [-5.551, 11.102, 0.0], [0.0, 0.0, 28.512]], "elements": ["W", "W", "W", "W", "W", "W", "W", "W", "W", "W", "W", "W", "B", "B", "B", "B", "B", "B", "W", "W", "W", "W", "W", "W", "W", "W", "W", "W", "W", "W", "B", "B", "B", "B", "B", "B", "W", "W", "W", "W", "W", "W", "W", "W", "W", "W", "W", "W", "B", "B", "B", "B", "B", "B", "W", "W", "W", "W", "W", "W", "W", "W", "W", "W", "W", "W", "B", "B", "B", "B", "B", "B", "Au", "Au", "Au", "Au", "Au", "Au", "Au", "Au", "Au", "Au", "Au", "Au", "Au", "Au", "Au", "Au", "Au", "Au", "Au", "Au", "Au", "Au", "Au", "Au", "Au", "Au", "Au", "Au", "Au", "Au", "Au", "Au", "Au", "Au", "Au", "Au", "Au", "Au", "Au", "Au", "Au", "Au", "Au", "Au", "Au", "Au", "Au", "Au", "Au", "Au", "Au", "Au"], "positions_angstrom": [[-0.912, 9.32, 13.312], [-0.902, 14.832, 13.355], [-1.052, 3.725, 13.342], [0.973, 12.825, 13.352], [0.911, 1.82, 13.334], [1.035, 7.399, 13.308], [-3.771, 10.161, 13.354], [1.796, 4.516, 13.342], [1.888, 10.13, 13.259], [-1.801, 6.644, 13.358], [-1.803, 12.013, 13.346], [3.631, 6.53, 13.353], [-2.788, 8.373, 12.257], [-2.764, 13.842, 12.3], [2.779, 8.316, 12.067], [-0.038, 16.658, 12.282], [-0.012, 5.551, 12.347], [0.018, 11.102, 12.182], [1.834, 12.067, 10.982], [-3.732, 12.049, 11.011], [1.805, 6.461, 10.98], [-1.828, 10.167, 10.987], [3.726, 4.584, 11.023], [-1.802, 4.631, 10.991], [-0.946, 7.377, 10.999], [-0.964, 12.937, 11.007], [4.606, 7.348, 11.001], [-4.599, 9.276, 11.008], [0.938, 3.72, 11.007], [0.938, 9.285, 10.962], [0.001, -0.012, 9.775], [0.001, 5.549, 9.747], [-0.002, 11.115, 9.775], [-2.771, 8.329, 9.769], [2.768, 2.774, 9.785], [2.781, 8.32, 9.852], [-0.943, 9.269, 8.586], [-0.943, 14.82, 8.586], [-0.943, 3.718, 8.586], [0.943, 12.934, 8.586], [0.943, 1.833, 8.586], [0.943, 7.384, 8.586], [-3.718, 10.159, 8.586], [1.833, 4.608, 8.586], [1.833, 10.159, 8.586], [-1.833, 6.494, 8.586], [-1.833, 12.044, 8.586], [3.718, 6.494, 8.586], [-2.776, 8.326, 7.439], [2.775, 2.775, 7.439], [2.775, 8.326, 7.439], [0.0, 0.0, 7.448], [0.0, 5.551, 7.448], [0.0, 11.102, 7.448], [1.818, 12.063, 6.24], [-3.732, 12.063, 6.24], [1.818, 6.512, 6.24], [-1.818, 10.14, 6.24], [3.733, 4.589, 6.24], [-1.818, 4.589, 6.24], [-0.961, 7.369, 6.24], [-0.961, 12.92, 6.24], [4.59, 7.369, 6.24], [-4.589, 9.283, 6.24], [0.961, 3.732, 6.24], [0.961, 9.283, 6.24], [-5.551, 11.101, 5.51], [0.0, 5.55, 5.51], [0.0, 11.101, 5.51], [-2.775, 8.326, 5.5], [-2.775, 13.877, 5.5], [2.776, 8.326, 5.5], [2.314, 13.185, 15.704], [0.811, 10.65, 15.648], [5.143, 13.469, 15.674], [3.891, 10.875, 15.735], [0.673, 15.446, 15.795], [-0.642, 12.964, 15.682], [3.569, 15.767, 15.685], [-0.776, 17.754, 15.787], [-2.185, 15.23, 15.736], [2.125, 18.031, 15.729], [-2.871, 19.576, 15.374], [1.536, 22.711, 15.734], [0.452, 20.207, 15.688], [3.748, 14.172, 18.156], [2.441, 11.592, 18.167], [1.169, 9.042, 18.063], [5.457, 12.045, 18.167], [2.126, 16.375, 18.194], [0.804, 13.79, 18.192], [-0.5, 11.208, 18.153], [0.465, 18.554, 18.218], [-0.85, 15.992, 18.226], [3.426, 18.958, 18.176], [-1.346, 20.599, 18.167], [-2.593, 18.104, 18.133], [1.712, 21.098, 18.187], [5.228, 15.189, 20.645], [3.948, 12.627, 20.645], [2.667, 10.065, 20.645], [1.386, 7.503, 20.645], [3.521, 17.324, 20.645], [2.24, 14.762, 20.645], [0.959, 12.2, 20.645], [1.813, 19.459, 20.645], [0.532, 16.897, 20.645], [-0.749, 14.335, 20.645], [0.105, 21.594, 20.645], [-1.176, 19.032, 20.645], [-2.457, 16.47, 20.645], [2.382, 13.196, 23.012], [1.101, 10.634, 23.012], [5.371, 13.623, 23.012], [4.09, 11.061, 23.012], [0.674, 15.331, 23.012], [-0.607, 12.769, 23.012], [3.663, 15.758, 23.012], [-1.034, 17.466, 23.012], [-2.315, 14.904, 23.012], [1.955, 17.893, 23.012], [-2.742, 19.601, 23.012], [1.528, 22.59, 23.012], [0.247, 20.028, 23.012]]}, "structure_relaxed_by_DFT": {"cell_angstrom": [[5.551, 5.551, 0.0], [-5.551, 11.102, 0.0], [0.0, 0.0, 28.512]], "elements": ["W", "W", "W", "W", "W", "W", "W", "W", "W", "W", "W", "W", "B", "B", "B", "B", "B", "B", "W", "W", "W", "W", "W", "W", "W", "W", "W", "W", "W", "W", "B", "B", "B", "B", "B", "B", "W", "W", "W", "W", "W", "W", "W", "W", "W", "W", "W", "W", "B", "B", "B", "B", "B", "B", "W", "W", "W", "W", "W", "W", "W", "W", "W", "W", "W", "W", "B", "B", "B", "B", "B", "B", "Au", "Au", "Au", "Au", "Au", "Au", "Au", "Au", "Au", "Au", "Au", "Au", "Au", "Au", "Au", "Au", "Au", "Au", "Au", "Au", "Au", "Au", "Au", "Au", "Au", "Au", "Au", "Au", "Au", "Au", "Au", "Au", "Au", "Au", "Au", "Au", "Au", "Au", "Au", "Au", "Au", "Au", "Au", "Au", "Au", "Au", "Au", "Au", "Au", "Au", "Au", "Au"], "positions_angstrom": [[-0.876, 9.344, 13.289], [-0.882, 14.837, 13.331], [-1.068, 3.72, 13.327], [0.931, 12.783, 13.342], [0.865, 1.86, 13.288], [1.053, 7.435, 13.289], [-3.738, 10.194, 13.321], [1.855, 4.509, 13.352], [1.916, 10.176, 13.17], [-1.826, 6.642, 13.376], [-1.846, 12.014, 13.328], [3.602, 6.514, 13.306], [-2.789, 8.37, 12.252], [-2.761, 13.85, 12.233], [2.784, 8.319, 12.002], [-0.026, 16.656, 12.22], [-0.002, 5.557, 12.346], [-0.014, 11.112, 12.099], [1.836, 12.069, 10.957], [-3.727, 12.048, 10.979], [1.792, 6.459, 10.959], [-1.84, 10.156, 10.958], [3.722, 4.599, 10.984], [-1.792, 4.639, 10.956], [-0.945, 7.377, 10.984], [-0.968, 12.956, 10.976], [4.619, 7.354, 10.967], [-4.593, 9.261, 10.987], [0.938, 3.735, 10.985], [0.938, 9.281, 10.924], [0.001, -0.014, 9.797], [-0.0, 5.554, 9.743], [-0.006, 11.122, 9.821], [-2.766, 8.331, 9.777], [2.762, 2.778, 9.793], [2.786, 8.32, 9.855], [-0.943, 9.269, 8.586], [-0.943, 14.82, 8.586], [-0.943, 3.718, 8.586], [0.943, 12.934, 8.586], [0.943, 1.833, 8.586], [0.943, 7.384, 8.586], [-3.718, 10.159, 8.586], [1.833, 4.608, 8.586], [1.833, 10.159, 8.586], [-1.833, 6.494, 8.586], [-1.833, 12.044, 8.586], [3.718, 6.494, 8.586], [-2.776, 8.326, 7.439], [2.775, 2.775, 7.439], [2.775, 8.326, 7.439], [0.0, 0.0, 7.448], [0.0, 5.551, 7.448], [0.0, 11.102, 7.448], [1.818, 12.063, 6.24], [-3.732, 12.063, 6.24], [1.818, 6.512, 6.24], [-1.818, 10.14, 6.24], [3.733, 4.589, 6.24], [-1.818, 4.589, 6.24], [-0.961, 7.369, 6.24], [-0.961, 12.92, 6.24], [4.59, 7.369, 6.24], [-4.589, 9.283, 6.24], [0.961, 3.732, 6.24], [0.961, 9.283, 6.24], [-5.551, 11.101, 5.51], [0.0, 5.55, 5.51], [0.0, 11.101, 5.51], [-2.775, 8.326, 5.5], [-2.775, 13.877, 5.5], [2.776, 8.326, 5.5], [2.282, 13.124, 15.691], [0.777, 10.598, 15.565], [5.114, 13.448, 15.63], [3.935, 10.872, 15.742], [0.647, 15.424, 15.728], [-0.648, 12.916, 15.649], [3.514, 15.713, 15.642], [-0.774, 17.734, 15.72], [-2.202, 15.179, 15.727], [2.122, 18.03, 15.675], [-2.867, 19.599, 15.329], [1.55, 22.718, 15.7], [0.468, 20.207, 15.642], [3.762, 14.138, 18.102], [2.462, 11.549, 18.116], [1.202, 9.007, 17.944], [5.478, 12.016, 18.112], [2.114, 16.32, 18.105], [0.803, 13.735, 18.115], [-0.492, 11.155, 18.078], [0.465, 18.5, 18.133], [-0.851, 15.936, 18.156], [3.419, 18.901, 18.116], [-1.336, 20.54, 18.112], [-2.58, 18.055, 18.05], [1.71, 21.054, 18.126], [5.216, 15.096, 20.508], [3.936, 12.534, 20.508], [2.655, 9.972, 20.508], [1.374, 7.41, 20.508], [3.509, 17.231, 20.508], [2.228, 14.669, 20.508], [0.947, 12.107, 20.508], [1.801, 19.366, 20.508], [0.52, 16.804, 20.508], [-0.761, 14.242, 20.508], [0.093, 21.501, 20.508], [-1.188, 18.939, 20.508], [-2.469, 16.377, 20.508], [2.37, 13.103, 22.876], [1.089, 10.542, 22.876], [5.359, 13.53, 22.876], [4.078, 10.968, 22.876], [0.662, 15.238, 22.876], [-0.619, 12.676, 22.876], [3.651, 15.665, 22.876], [-1.046, 17.373, 22.876], [-2.327, 14.811, 22.876], [1.943, 17.8, 22.876], [-2.754, 19.508, 22.876], [1.516, 22.497, 22.876], [0.235, 19.935, 22.876]]}, "work_of_adhesion_is_capped": "The calculated work to part is larger than the metal's own work of cohesion, so the work of adhesion is the latter. The work to part is the interface's, and a margin of under about 0.1 J/m² doesn't settle which would break first.", "run_times": ["search of a film's placings with PET-MAD (124 atoms): 122 s on 16 vCPUs (AMD EPYC).", "r²SCAN+rVV10 relaxation of a slab, 5 runs (52 to 124 atoms): 75 to 436 s each on 16 vCPUs (AMD EPYC, Intel Xeon)."]}